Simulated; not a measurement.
{"formula": "Rb8I4Br3Cl", "space_group": "R-3m", "property": "electric field gradients and quadrupole couplings", "method": {"name": "r²SCAN+rVV10", "program": "dft", "known_error": "In our tests on 74 crystals, 83 quadrupole couplings of various elements lay typically 10% from the measured ones, and within 25% four times in five, though small ones can be far off."}, "notes": ["The gradients are for atoms at rest. Vzz is the tensor's principal value of largest size. A coupling is the size of eQVzz/h, for the isotope's tabulated quadrupole moment Q (Stone, IAEA, INDC(NDS)-0833, 2021). A site's number counts its element's sites in the structure's order.", "Spin–orbit coupling is left out, which can move the gradients at and beside I. In our tests it moved some heavy elements' by next to nothing, and Bi's in Bi₂Se₃ by over half.", "The remaining notes are on the crystal's structure and ground state.", "The gap of a halide in r²SCAN+rVV10 is typically 25 to 35% too narrow, by our tests.", "With spin–orbit coupling a gap in r²SCAN+rVV10 is usually too narrow, so it needn't be nearer the real one than the gap without."], "values": {"sites": {"Rb1": {"Vzz_1e21_V_per_m2": 0.065, "asymmetry": 0.0, "isotope": "87Rb", "quadrupole_coupling_size_MHz": 0.21, "highest_NQR_line_MHz": 0.105}, "Rb2": {"Vzz_1e21_V_per_m2": 0.3, "asymmetry": 0.04, "isotope": "87Rb", "quadrupole_coupling_size_MHz": 0.954, "highest_NQR_line_MHz": 0.477}, "I1": {"Vzz_1e21_V_per_m2": 2.66, "asymmetry": 0.0, "isotope": "127I", "quadrupole_coupling_size_MHz": 44.3, "highest_NQR_line_MHz": 13.3}, "I2": {"Vzz_1e21_V_per_m2": 3.14, "asymmetry": 0.3, "isotope": "127I", "quadrupole_coupling_size_MHz": 52.3, "highest_NQR_line_MHz": 15.4}, "Br": {"Vzz_1e21_V_per_m2": -1.6, "asymmetry": 0.4, "isotope": "79Br", "quadrupole_coupling_size_MHz": 12.0, "highest_NQR_line_MHz": 6.13}, "Cl": {"Vzz_1e21_V_per_m2": -0.57, "asymmetry": 0.0, "Vzz_axis": "along c", "isotope": "35Cl", "quadrupole_coupling_size_MHz": 1.13, "highest_NQR_line_MHz": 0.563}}}, "structure": {"cell": {"a": 9.938, "c": 24.418}, "sites": [["Rb", "6c", 0, 0, 0.2439], ["Rb", "18h", 0.1639, 0.8361, 0.5761], ["I", "3a", 0, 0, 0], ["I", "9e", 0.5, 0, 0], ["Br", "9d", 0.5, 0, 0.5], ["Cl", "3b", 0, 0, 0.5]], "relaxed_in": "r²SCAN+rVV10", "starting_structure": "a calculated one from the Alexandria database"}, "ground_state": {"method": "r²SCAN+rVV10", "program": "dft", "energy_above_hull_meV_per_atom": 10, "magnetic_order": "none"}, "notes_on_the_results": {"notes": ["By Löwdin's projections, Cl's p orbital along the axis of Vzz holds 1.94 electrons, and the two across it 1.94 each on average. These counts move charge from anions to cations, so they compare only between sites with like neighbours, and to about 0.03 electron. In our tests an imbalance of under 0.2 electron followed the gradient poorly."]}, "run_times": {"this_property": ["r²SCAN+rVV10 single point with electric field gradients (16 atoms, 4×4×4 k-mesh): 55 s on 4 vCPUs (Intel Xeon).", "r²SCAN+rVV10 single point (16 atoms, 4×4×4 k-mesh): 72 s on 4 vCPUs (Intel Xeon).", "Together these used 8.5 vCPU-minutes."]}}